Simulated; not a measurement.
{"series": "Permittivity and gap: rutile TiO₂ with 1 M for Ti in 8 formula units, as a (110) film clamped to the lattice of RuO₂", "what_changes": "M", "about": "These values are gathered from the members' own records, and the series may have further members that aren't given here. A pair of members is compared in the methods that have both. The methods disagree on it if two put it in opposite orders, each by more than any stated margin, and it's otherwise too close to tell if one is within that margin. Signs are counted likewise. A percentage is null where the mean size is within the margin. Agreement between methods doesn't show that they're right.", "quantities": [{"quantity": "1000 over the static permittivity normal to the film", "methods_and_checks": ["DFT in VASP at 0 K, in small ordered cells, from structures that the learned potential PET-MAD proposed. Each functional has its own relaxations. A ferroelectric cell's permittivity is that of one frozen domain. So a dopant or strain that makes it more polar can lower it here, and yet raise it at room temperature, by bringing the Curie point nearer. No such permittivity has a check against measurements. Of the checks against measurements that bear on such cells, r²SCAN+rVV10 passed 1 and missed 4, as the members' records say. It missed the check of changes with doping and alloying. A doped cell is one arrangement in one shape of cell, either of which can decide the sign of a change. Undoped rutile TiO₂ is much too soft here. Its permittivity in r²SCAN+rVV10 is about 270 along a and 440 along c, against a measured 90 and 167 at room temperature, and 115 and 251 at 4 K (Samara and Peercy). So it probably turns polar too readily with strain or dopants. In PBEsol even the stress-free crystal distorts, by its vibration at (½, ½, ¼), which the real one doesn't."], "agreement": {"margin": 0.3, "all methods": {"on_each_pair's_order": {"agree": 6, "disagree": 3, "too_close_to_tell": 1}}}}, {"quantity": "1000 over the mean static permittivity"}, {"quantity": "the permittivity between fields of ±1 MV/cm normal to the film", "methods_and_checks": ["DFT in VASP at 0 K, in small ordered cells, from structures that the learned potential PET-MAD proposed. Each functional has its own relaxations. Of the checks against measurements that bear on such cells, r²SCAN+rVV10 passed none and missed 1, as the members' records say. A doped cell is one arrangement in one shape of cell, either of which can decide the sign of a change."], "agreement": {"margin": 8.5, "all methods": {"on_each_pair's_order": {"agree": 7, "disagree": 3}}}}, {"quantity": "the gap, in eV", "methods_and_checks": ["DFT in VASP at 0 K, in small ordered cells, from structures that the learned potential PET-MAD proposed. Each functional has its own relaxations, but for the hybrids and any G₀W₀, which are on the r²SCAN+rVV10 structures. Of the checks against measurements that bear on such cells, HSE06 passed 1 and missed none, as the members' records say. A doped cell is one arrangement in one shape of cell, either of which can decide the sign of a change."], "agreement": {"margin": 0.02, "all methods": {"on_each_pair's_order": {"agree": 6, "disagree": 2, "too_close_to_tell": 2}}}}]}